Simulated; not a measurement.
{"formula": "CaFeCoP2", "space_group": "I-4m2", "property": "relaxed structure and formation energy", "method": {"name": "r²SCAN", "program": "dft", "known_error": "On compounds other than oxides and halides in our tests, it missed measured formation enthalpies by 0.06 eV per atom and volumes by 1.6% on average. Its competing phases and elements may have used any of our builds. Put on one zero, their energies agreed within 0.13 meV per atom in nine of ten, but about one magnetic run in fifty ended in another state."}, "notes": ["A learned potential took the relaxation's first steps, and DFT finished it. No distortion of lower symmetry was looked for, except any that an order of spins or orbitals brings, so the crystal may be unstable against one.", "The hull is built from a list of measured and predicted phases of these elements, in the same method. Most of those were relaxed by a learned potential and then loosely by DFT, which in a few left the potential's cell as it was.", "In our tests the cohesive energies of 22 transition metals missed by 0.4 eV per atom on average, and a compound carries its elements' errors in proportion.", "The states at the Fermi level are averaged over about 0.1 eV.", "Our list of phases has no other structure of this formula, so none was compared.", "r²SCAN puts the magnetic metals Cr, Fe and Co too low in energy beside many of their compounds, so one that has been made can seem unstable, most of all where that element is among its competing phases. In our tests, the formation energies of CoSb, Co₂P, Zr₂Co, HfCo₂, FeGe, FeSi and Cr₃Si lay about 0.1 to 0.2 eV per atom above measured ones, but those of Pt's alloys with Cr or Fe (CrPt₃, FePt, FePt₃ and Fe₃Pt) lay about as far below."], "structure": {"cell": {"a": 3.709, "c": 10.768}, "sites": [["Ca", "2a", 0, 0, 0], ["Fe", "2c", 0, 0.5, 0.25], ["Co", "2d", 0, 0.5, 0.75], ["P", "4e", 0, 0, 0.3561]], "relaxed_in": "r²SCAN", "before_relaxation": {"source": "a calculated one from the Open Quantum Materials Database", "space_group": "I-4m2", "cell": {"a": 3.789, "c": 9.813}, "sites": [["Ca", "2a", 0, 0, 0], ["Fe", "2c", 0, 0.5, 0.25], ["Co", "2d", 0, 0.5, 0.75], ["P", "4e", 0, 0, 0.367]]}}, "values": {"formation_energy_eV_per_atom": -0.794, "energy_above_hull_meV_per_atom": 13, "cohesive_energy_eV_per_atom": 4.44, "band_gap_eV": 0.0, "states_at_fermi_level_per_eV_per_atom": 0.41, "unenhanced_sommerfeld_coefficient_mJ_per_K2_per_mol_of_atoms": 0.96, "density_g_per_cm3": 4.86, "volume_Å3_per_atom": 14.82, "magnetic_order": "none", "dimensions_of_bonding": 3, "is_polar": false, "nearest_neighbours_Å": {"Co–P": 2.18, "Fe–P": 2.18, "Ca–P": 3.05}, "neighbours": {"Ca": "8 P at 3.05 Å [CaP₈ cube]", "Fe": "4 P at 2.18 Å and 4 Co at 2.62 Å [FeP₄ tetrahedron, angles 106 to 117°]", "Co": "4 P at 2.18 Å and 4 Fe at 2.62 Å [CoP₄ tetrahedron, angles 106 to 117°]", "P": "2 Fe at 2.18 Å, 2 Co at 2.18 Å and 4 Ca at 3.05 Å"}, "shortest_distances_of_other_pairs_Å": {"Ca–Fe": 3.27, "Ca–Co": 3.27, "Ca–Ca": 3.71, "Fe–Fe": 3.71, "Co–Co": 3.71}, "lowest_mixture_of_other_formulas": [{"formula": "CaCo2P2", "space_group": "I4/mmm", "share_of_atoms": 0.5, "formation_energy_eV_per_atom": -0.858, "structure_is_from": "the Materials Project"}, {"formula": "CaFe2P2", "space_group": "I4/mmm", "share_of_atoms": 0.5, "formation_energy_eV_per_atom": -0.757, "structure_is_from": "the Materials Project"}], "energy_above_that_mixture_meV_per_atom": 13}, "notes_on_the_results": {"notes": ["Through its 8 P, Ca shares faces with 4 Ca, edges with 4 Ca, 4 Fe and 4 Co, and corners with 8 Fe and 8 Co. Through its 4 P, Fe shares edges with 4 Ca and 4 Co, and corners with 8 Ca and 4 Fe (Fe–P–Fe 117°). Through its 4 P, Co shares edges with 4 Ca and 4 Fe, and corners with 8 Ca and 4 Co (Co–P–Co 117°).", "The formation energy is relative to fcc Ca, ferromagnetic bcc Fe, ferromagnetic fcc Co (lower in r²SCAN than its usual form) and black P (measured enthalpies usually start from red P or else from white P, which lies higher).", "No lower state came from starting with parallel or opposed spins."]}, "run_times": {"relaxation_and_ground_state": ["The learned potential PET-OMat, first guess at the structure, which DFT may not use (5 atoms): 7 s on 4 vCPUs (Intel Xeon).", "r²SCAN single point, 15 runs: from 6 s (5 atoms, 576 k-points, light settings) to 43 s (10 atoms, 200 k-points, spin-polarised, light settings) on 4 vCPUs (AMD EPYC), summing to 5.3 min.", "r²SCAN single point, 3 runs (10 atoms, 288 k-points, spin-polarised, light settings): 16 to 18 s each on 16 vCPUs (AMD EPYC), summing to 51 s.", "r²SCAN relaxation, 3 runs (5 atoms, 512 k-points): from 13 s (2 steps) to 33 s (spin-polarised, 8 steps) on 4 vCPUs (AMD EPYC), summing to 77 s.", "r²SCAN relaxation, 5 runs (10 atoms, 256 k-points): from 10 s (2 steps) to 38 s (spin-polarised, 9 steps) on 16 vCPUs (AMD EPYC), summing to 1.9 min.", "r²SCAN single point, 3 runs (5 atoms, spin-polarised, light settings): from 92 s (400 k-points) to 2.2 min (576 k-points) on 4 vCPUs (AMD EPYC), summing to 5.3 min.", "r²SCAN single point with band energies (5 atoms, 576 k-points, bands at 256 k-points): 32 s on 4 vCPUs (AMD EPYC).", "Together these used 93 vCPU-minutes."]}}